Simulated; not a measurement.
{"step": "AlI4* → AlI3* + I*", "face": "γ-TiAl(110)", "about": "Part of a network of reactions for the thermal atomic layer deposition of TiAl on itself. The slab was cut from the crystal at rev-vdW-DF2's lattice (a = 2.808, c = 4.064 Å), and is 8.4 Å thick, with its lowest 57% of atoms held and Al outermost. Its indices are those of the usual four-atom cell, whose a is √2 times that one. In rev-vdW-DF2 it had the lowest surface energy, by only 1 to 3%, of 8 endings of 5 low-index faces that aren't polar, each in its smallest cell, at chemical potentials midway between those of the film's equilibria with its two neighbouring solids. In rev-vdW-DF2's tests of this slab with Cl, CO and an adatom, a finer k-mesh than the energies' moved an energy of adsorption by up to 0.02 eV (1.3%), a wider cell (where the site was the same) by 0.02 eV (1.4%), and more held layers by 0.09 eV (6.0%), where the percentages are of those energies' mean size. The film is taken to be this form of the crystal, though it may grow in another, or be amorphous. The clean slab has no moment in rev-vdW-DF2, but r²SCAN+rVV10 has a magnetic state that is 5 meV an atom lower, which isn't used.", "method": "Plane-wave PAW DFT in our DFT code. rev-vdW-DF2 made the structures and vibrations, from starts that learned potentials proposed, and r²SCAN+rVV10, optB88-vdW and RPBE are single points on those structures. optB88-vdW is close kin to rev-vdW-DF2, so their agreement shows little, and RPBE has no dispersion, so it binds large fragments too weakly. A star marks what is adsorbed. Each fragment is alone in its cell on a clean face, where a film that grows is crowded and rough. Energies are electronic, with no zero-point energy unless they say so. The slab is Al48Ti36, with its lowest 48 atoms held, in a cell of 1.37 nm² by 25 Å, with a dipole correction. Its k-mesh is 2×2 shifted for structures and 3×3 for energies, which are extrapolated from a Gaussian smearing of 0.2 eV. Each energy had a search for lower electronic states. rev-vdW-DF2's also tested for a magnet, and the other methods have spin only where it found one. Wavenumbers are with the slab held still, so by the reduced mass the stretch of a bond to one of its atoms is too low, by up to about half where that atom is much the lighter. Reactants and products are each at their lowest found, and apart, from runs that aren't among those timed here. For a metal complex that any cycle doses, a whole silane, H2, O2, O3 and N2O, that is only among the forms in which it lands from the gas. Atoms count as bonded within 1.22 times the sum of their covalent radii plus 0.1 Å, and hollows of different stacking aren't told apart.", "search": "The learned potential PET-MAD began 18 scans and 40 guesses with the bonds half made, and refined the lowest, which it also tried at 24 other places. Another learned potential climbed from 32 copies of the lowest tops. DFT tried 2 of the lowest paths, and a lower one may exist. Moves between sites and conformers are taken to be faster than the step. One calculator jumped between all these structures, which is the likely cause of any warning on its trajectory's energy.", "known_errors": ["Against 15 barriers of small molecules on Ru, Rh, Ir and NiAl, derived from measurements (three are those of functionals that match molecular beams, one of them RPBE), the mean absolute error was 0.41 eV (46% of the mean size) in rev-vdW-DF2, 0.50 (55%) in r²SCAN+rVV10, 0.35 (39%) in optB88-vdW and 0.16 (18%) in RPBE. On average rev-vdW-DF2 put the 7 from the gas 0.56 eV (77%) too low, the 5 splittings on the surface 0.29 eV (31%) too low and the 3 recombinations 0.28 eV (22%) too high. In rev-vdW-DF2, 29 differences between them of over 0.2 eV (0.87 on average) were 58% off, and 86% had the right sign. So rev-vdW-DF2 missed our pass mark (0.2 eV and 25%, with differences under 50% off and 85% right in sign). RPBE met it. Trends between faces are barely tested. No measured case had a halogen, a precursor or a large ligand, or was on Mo or a silicide.", "In all 26 whole reactions that were checked against tabulated enthalpies (of metal halides, carbonyls and RuO₄), all four methods put the way from the gaseous precursor to the film too far uphill, by a mean 1.6 to 1.9 eV a molecule (47% to 57% of the mean size). Their spread doesn't show this error, and how it's shared among the steps is unknown.", "A random 162 steps were searched again on PET-MAD alone, about three times as hard and from another seed. In rev-vdW-DF2 its top was over 0.1 eV lower (about 14% of a typical barrier) in 24, and that much higher in 11. Only 10 of the lower ones were converged saddles that lead to the products, and those were at most 0.5 eV lower.", "As a test of the program alone, VASP made r²SCAN+rVV10 single points on the same structures for 1099 steps of smaller fragments without spin. Its barriers differed from our DFT code's by a mean 0.004 eV (0.6% of their mean size), and by at most 0.03."], "outcome": "The top is a saddle that was converged on DFT's forces, with a negative curvature along its mode. DFT relaxations from its two sides gave the structures before and after it. Those could stop at 0.05 eV/Å, so either may be a shelf and no true minimum.", "top_above_the_reactants_eV": {"rev-vdW-DF2": 0.04, "r²SCAN+rVV10": 0.05, "optB88-vdW": 0.01, "RPBE": -0.01, "range": "0.06 eV, of values near zero (0.04 eV without RPBE)"}, "rates": {"about": "By transition-state theory, at kT/h over the highest in free energy of the top and the two sides, with no tunnelling, diffusion or count of equivalent paths. Where two fragments meet, a constant is per site, and is to be multiplied by both coverages. The adsorbate's atoms vibrate harmonically on a rigid slab, with imaginary modes and those under 50 cm⁻¹ raised to that, which understates the entropy of what is loosely bound.", "°C": [200, 300, 400], "forward": {"rev-vdW-DF2_zero_point_change_to_the_top_eV": 0.0, "rev-vdW-DF2_prefactor_over_the_top_at_300_°C_per_s": "1.5e+12", "log10_rate_constant_per_s": {"rev-vdW-DF2": [11.8, 11.8, 11.9], "r²SCAN+rVV10": [11.7, 11.8, 11.8], "optB88-vdW": [12.1, 12.1, 12.1], "RPBE": [12.3, 12.3, 12.3], "range": [0.6, 0.5, 0.5], "range_without_RPBE": [0.4, 0.3, 0.3]}}}, "in_rev-vdW-DF2": {"apart": {"AlI4*": "Al to 2 Al and 2 Ti; I to 1 Al (×2); I to 2 Al and 2 Ti (×2)", "I*": "I to 2 Al"}, "along_the_path": {"before": {"eV_against_the_top_on_the_structures_mesh": -0.04, "parting_Al1–I5_Å": 3.02, "bonded": "Al to 2 Al and 2 Ti; I to 1 Al (×2); I to 2 Al and 2 Ti (×2)"}, "top": {"eV_against_the_top_on_the_structures_mesh": 0.0, "parting_Al1–I5_Å": 3.23, "bonded": "Al to 2 Al and 2 Ti; I to 1 Al (×3); I to 2 Al and 2 Ti"}, "after": {"eV_against_the_top_on_the_structures_mesh": -0.55, "parting_Al1–I5_Å": 4.28, "bonded": "Al to 4 Al and 1 Ti; I to 1 Al (×3); I to 2 Al and 2 Ti"}}, "at_the_top": {"bonds_to_the_slab_Å": {"Al1–Al(s)": [2.74, 2.75], "Al1–Ti(s)": [2.83, 3.03], "I2–Al(s)": [2.95], "I3–Al(s)": [2.81], "I4–Al(s)": [2.99], "I5–Al(s)": [2.75, 2.91], "I5–Ti(s)": [3.09, 3.11]}, "own_bonds_Å": {"Al1–I2": 2.72, "Al1–I3": 2.84, "Al1–I4": 2.68, "Al1–I5": 3.23}, "bader_charge_e": -1.86, "bader_charges_e": {"Al1": 0.88, "I2": -0.69, "I3": -0.65, "I4": -0.69, "I5": -0.7}, "work_function_eV": {"clean": 4.29, "with_it": 4.4}, "d_band_centre_of_the_bonded_atoms_when_clean_eV": 1.13, "largest_move_of_a_slab_atom_Å": 0.37, "wavenumbers_cm-1": "31i 31 34 39 53 59 66 67 72 83 87 96 157 253 293", "structure_Å": "Al1 0.00 0.00 1.51; I2 -2.17 0.48 3.07; I3 -0.32 -2.77 2.05; I4 2.14 0.22 3.11; I5 0.13 3.23 1.60; Ti(s) 0.00 -1.06 -1.11; Ti(s) 0.02 1.61 -1.06; Al(s) -2.35 0.29 0.14; Al(s) 2.37 0.21 0.13; Al(s) -2.26 -2.53 0.03; Ti(s) 0.03 4.43 -1.25; Al(s) -2.29 3.09 0.00; Al(s) 2.39 3.05 0.05"}}, "notes": ["AlI3* has no energy, as it relaxed to AlI2* + I*."], "run_times": ["a search for a fragment's poses with the learned potential PET-MAD (89 atoms): 613 s on 16 vCPUs (AMD EPYC).", "a search for a step's saddles with the learned potential PET-MAD (89 atoms): 753 s on 16 vCPUs (Intel Xeon).", "rev-vdW-DF2 search for a saddle and its ends in our DFT code, with the learned potential PET-MAD choosing the steps, 2 runs (89 atoms): 233 to 876 s each on 16 vCPUs (AMD EPYC, Intel Xeon).", "rev-vdW-DF2 relaxation of a slab in our DFT code (84 atoms): 24 s on 16 vCPUs (AMD EPYC).", "rev-vdW-DF2 single point on a slab in our DFT code, with a search for lower electronic states, 3 runs (84 to 89 atoms): 22 to 877 s each on 16 vCPUs (AMD EPYC, Intel Xeon).", "r²SCAN+rVV10 single point on a slab in our DFT code, with a search for lower electronic states, 2 runs (84 to 89 atoms): 85 to 130 s each on 16 vCPUs (AMD EPYC).", "optB88-vdW single point on a slab in our DFT code, with a search for lower electronic states, 2 runs (84 to 89 atoms): 35 to 62 s each on 16 vCPUs (AMD EPYC).", "RPBE single point on a slab in our DFT code, with a search for lower electronic states, 2 runs (84 to 89 atoms): 26 to 56 s each on 16 vCPUs (AMD EPYC, Intel Xeon).", "searches for saddles and their ends with a learned potential, and not DFT (89 atoms): 25 s on one shared H100.", "rev-vdW-DF2 force constants of an adsorbate by finite differences in our DFT code (89 atoms): 347 s on 16 vCPUs (AMD EPYC)."]}